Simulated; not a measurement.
{"material": "amorphous Si₄₄Ca₄₀Al₁₆ oxide", "nominal_atomic_percent": {"Al": 6.35, "Ca": 15.87, "O": 60.32, "Si": 17.46}, "how_its_cells_were_made": "The learned potential PET-MAD-S 1.6 cooled 6 melts of about 99 atoms (starting temperature 3800 to 4400 K) at 84 to 96 K/ps, with its pressure corrected to DFT's, to 45% of their starting temperature, and then to 300 K in a few ps. VASP, in r²SCAN+rVV10 without spin, then relaxed each glass's atoms and volume at 0 K. Springs kept the hot anions from pairing. So fast a quench leaves more disorder than a real glass has, and the composition may really crystallise or unmix.", "cell": "Number 5 of 6. One cell's values scatter about the glass's.", "atoms_in_the_cell": {"Al": 6, "Ca": 15, "O": 58, "Si": 17}, "structure": {"method": "A learned potential's quench, last relaxed in r²SCAN+rVV10 by our DFT code.", "cubic_cell_side_angstrom": 10.92, "positions_angstrom": {"Al": [[2.24, 8.25, 5.3], [5.57, 1.26, 5.19], [1.8, 4.48, 3.69], [0.32, 9.61, 0.61], [4.48, 2.62, 10.91], [3.02, 0.23, 4.89]], "Ca": [[5.11, 7.37, 3.08], [10.73, 10.15, 6.75], [7.1, 6.65, 6.14], [3.1, 8.33, 10.78], [0.45, 6.44, 1.34], [5.79, 0.38, 1.86], [10.87, 2.45, 10.17], [8.69, 1.05, 4.54], [5.6, 5.0, 8.92], [8.16, 10.84, 8.87], [6.33, 4.06, 2.83], [1.65, 1.69, 2.11], [10.55, 5.37, 7.41], [2.79, 3.11, 7.57], [4.4, 9.4, 7.8]], "O": [[7.45, 8.69, 2.26], [2.81, 9.75, 5.99], [3.91, 4.29, 10.75], [1.01, 0.22, 0.09], [8.05, 8.55, 4.76], [2.41, 4.11, 2.07], [1.5, 8.87, 1.68], [2.3, 1.58, 5.74], [9.66, 6.23, 5.56], [5.06, 6.34, 5.1], [9.72, 7.4, 3.13], [0.5, 8.17, 5.11], [5.87, 10.87, 8.75], [3.3, 1.34, 0.37], [2.19, 10.67, 3.38], [0.42, 3.04, 6.59], [10.08, 1.1, 8.11], [2.99, 10.21, 9.48], [0.93, 2.98, 3.96], [10.79, 0.84, 5.13], [8.18, 7.86, 10.86], [5.6, 2.53, 1.28], [6.86, 6.92, 8.65], [7.13, 4.62, 7.06], [9.64, 9.69, 1.17], [10.34, 4.79, 0.18], [4.88, 2.49, 9.15], [0.46, 8.12, 10.51], [4.74, 5.46, 2.06], [0.76, 5.9, 3.69], [7.02, 2.05, 7.72], [6.68, 10.85, 4.78], [8.88, 2.73, 6.18], [6.57, 2.73, 5.14], [2.75, 6.84, 6.33], [7.88, 1.45, 2.51], [9.78, 3.65, 8.53], [4.75, 1.25, 6.77], [4.38, 0.93, 4.02], [7.22, 6.39, 3.5], [10.4, 1.98, 1.63], [4.11, 9.35, 1.8], [9.55, 6.76, 9.0], [2.97, 4.6, 4.94], [6.16, 8.83, 6.49], [3.0, 8.13, 3.75], [8.47, 10.39, 6.51], [7.76, 5.29, 10.43], [3.48, 7.35, 8.79], [1.9, 1.82, 9.15], [1.75, 5.18, 8.18], [0.88, 7.6, 7.97], [9.93, 9.37, 8.71], [8.6, 2.67, 10.85], [4.27, 4.83, 7.18], [2.6, 6.4, 0.81], [7.26, 10.39, 0.22], [8.46, 3.98, 1.88]], "Si": [[7.28, 9.65, 5.73], [10.64, 8.01, 9.08], [8.82, 4.32, 0.27], [2.37, 0.62, 10.11], [8.13, 9.23, 0.85], [3.44, 5.08, 1.18], [2.73, 9.31, 2.64], [5.57, 1.39, 8.18], [0.84, 2.09, 5.29], [9.97, 2.53, 7.43], [8.13, 7.68, 3.38], [10.61, 6.89, 4.46], [7.33, 3.16, 6.54], [2.3, 6.65, 7.99], [3.88, 5.58, 5.83], [8.03, 6.77, 9.69], [8.84, 2.31, 1.59]]}}, "density": {"method": "The volume that VASP's r²SCAN+rVV10 gave after the learned potential's quench.", "known_error": "It was 4% from the measured density (root mean square) in 45 oxide glasses and dense films.", "g_per_cm3": 2.77}, "thermal_conductivity": {"method": "Calculated by the harmonic theory of Allen and Feldman, in r²SCAN+rVV10 without spin, by our plane-wave PAW DFT code. That relaxed the cell's atoms again at its volume, to 0.003 eV/Å, and found its force constants by perturbation theory, at 500 eV and Γ. They were interpolated to 4×4×4 wavevectors, with the long-ranged forces of the Born charges. A mode's diffusivity sums its couplings to the others by the heat flux, and we gave that sum's delta function a Gaussian's standard deviation of 1.3 meV, which is four spacings of the lower half of the modes. The modes have Bose–Einstein statistics, and the structure is frozen at every temperature. Anharmonicity, the long free paths of sound waves, any electrons' heat and a film's interfaces are left out.", "known_error": "It usually reads low, and it failed its check on films. For about 55 bulk oxide glasses at room temperature, it gave a median 0.8 of the measured value, and 0.65 to 1.1 for eight in ten. About a quarter of those were measured as diffusivities, which we multiplied by our own heat capacities. For 19 oxide and nitride films the median was 0.8 too, but that range was 0.5 to 1.6, and it predicted the changes between one laboratory's films no better than assuming none. In–Zn and In–Ga–Zn oxides read 0.45 to 0.75, and no oxide of Hf or Zr could be checked. Other temperatures are nearly unchecked, and the cold values can be much lower still, as Si₃N₄'s was at 100 K.", "at_300_k_w_per_m_k": 0.859, "along_x_y_and_z_at_300_k_w_per_m_k": [0.867, 0.881, 0.828], "by_temperature_w_per_m_k": {"100 K": 0.481, "150 K": 0.641, "200 K": 0.742, "250 K": 0.81, "300 K": 0.859, "400 K": 0.923, "500 K": 0.961, "600 K": 0.986}}, "dielectric_response": {"method": "Perturbation theory in r²SCAN+rVV10 by our DFT code, on a shifted 2×2×2 mesh, with the ions' part from the harmonic modes at Γ. One soft mode can dominate that part in a cell.", "known_error": "These weren't themselves checked against measurements. In 356 oxide cells both constants were a median 2% above those of a method in VASP, whose static constant erred by about 25% against measured oxides. That one was 1.6 to 1.8 times too high for five of nine films with much La or Zr, and only 0.4 to 0.6 of the four highest measured constants, those of Nb₂O₅, SrTa₂O₆, LaLuO₃ and a bismuth borate.", "electronic_dielectric_constant": 2.63, "static_dielectric_constant": 8.31, "mean_born_charges_e": {"Al": 2.6, "Ca": 2.37, "O": -1.76, "Si": 2.99}}, "run_times": ["r²SCAN+rVV10 relaxation, perturbation theory with a field and Allen–Feldman sums in our DFT code (96 atoms): 389 s on 16 vCPUs (AMD EPYC)."]}